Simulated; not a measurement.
{"formula": "Hg2CdZnS4", "space_group": "I-42m", "property": "point defect", "of": {"defect": "Hg on Cd's site"}, "method": {"name": "DD-RSH-CAM supercell at one k-point, with the atoms held where r²SCAN left them after a search in PBEsol, and corrected for its size", "program": "VASP 6.6.1, with our DFT code for the band gap and the permittivities, and pydefect 0.10.1 for the correction"}, "notes": ["Charges from +2 to −2 were calculated, in a supercell of 48 atoms whose images lie 10.8 Å apart. There, at one mean-value k-point, away from Γ, VASP relaxed 16 defect structures with PBEsol, and then, with r²SCAN, the best at each charge that the defect held. A relaxation stops, often at its first step in the second functional, once it is predicted to gain under 4 meV more in the first or 8 meV in the second, and that gain is counted. One that runs out of steps may have up to 50 meV left. The size correction (after Kumagai and Oba) uses a static permittivity of 12.9 to 16.5 by axis.", "An electron that might trap itself beside it wasn't sought. This Hg has no valence electron left to give once the defect's charge is 0, so at +2 the further holes are on the host's atoms. Only the nearest neighbours are listed, so longer bonds may be left out."], "caution": "Some of these results are doubtful; see the notes after them.", "values": {"host_band_gap_eV": 1.73, "stable_charges": [2, 0], "further_charges_may_be_stable": true, "transition_levels": [{"charges": "+2/0", "above_valence_band_eV": 0.22, "below_conduction_band_eV": 1.51}]}, "structure": {"cell": {"a": 5.783, "c": 11.514}, "sites": [["Hg", "4d", 0, 0.5, 0.25], ["Cd", "2a", 0, 0, 0], ["Zn", "2b", 0, 0, 0.5], ["S", "8i", 0.2349, 0.2349, 0.3835]], "relaxed_in": "r²SCAN", "starting_structure": "a calculated one from the Alexandria database"}, "ground_state": {"method": "r²SCAN", "program": "our DFT code", "energy_above_hull_meV_per_atom": 24, "magnetic_order": "none"}, "repeats": [{"of": "the study of a defect in DD-RSH-CAM", "report": ["Our DFT code repeated one DD-RSH-CAM run for each charge that counts, on the structure that was picked from VASP's runs, with its own PAW files. Counting from the valence-band top, it has (+2/0) at 0.20 eV (0.22 eV). VASP's values are in brackets. The gap, the step from the supercell's k-point to the true valence-band top and the permittivity weren't repeated. Our DFT code's orbitals weren't examined, so VASP's runs decide which states count.", "VASP finds no acceptor level, and the states that our DFT code repeated give none."], "run_times": {"this_calculation": ["Our DFT code, DD-RSH-CAM single point, 3 runs (48 atoms, 1 k-point): from 4.0 min to 5.2 min (charged cell) on 16 vCPUs (AMD EPYC), summing to 14 min.", "pydefect, finite-size charge corrections: 2 s on 4 vCPUs (Intel Xeon).", "Our DFT code, r²SCAN single point with band energies (8 atoms, 5×5×5 k-mesh, bands at 26 k-points): 11 s on 4 vCPUs (AMD EPYC).", "Together these used 3.7 vCPU-hours."]}}], "notes_on_the_results": {"notes": ["VASP then ran DD-RSH-CAM on two of the defect's structures and on the perfect cell, with the atoms held. Those are the states that were stable in r²SCAN or might become so, and the hybrid hasn't tested any other charge. The valence-band top is the perfect cell's highest level, moved by r²SCAN's step from its k-point to the true top, and the gap of 1.7 eV is DD-RSH-CAM's by our DFT code. These values leave out spin–orbit coupling, which hardly changes the ground state's gap. DD-RSH-CAM's share of exact exchange falls from 100% at short range to 14% at long range, which is the inverse of the crystal's electronic permittivity, and is half way between at 0.4 Å.", "As the Fermi level rises through the gap, the defect's charge goes from +2 to 0. (+2/0) lies 0.22 eV above the valence-band top and 1.51 eV below the conduction-band bottom. It takes more than one electron at once, and there the charge +1 lies at most 0.22 eV higher (which is what a free hole adds to the charge of 0), so the size of any negative U isn't known. No negative state was found to be stable in the gap.", "Counting from the valence-band top, the study from r²SCAN's energies, in HSE06's gap of 1.4 eV, has no level in the gap.", "At a charge of 0, it has 4 S at 2.57 Å, where Cd had 4 S at 2.55 Å. At a charge of +2, it has 3 S at 2.38 to 2.85 Å, where Cd had 4 S at 2.55 Å (of which 1 S is now 2.92 Å away), and lies 1.0 Å off the site, and 2 S atoms have moved 1.0 Å off their sites, and two S have formed a bond of 2.11 Å.", "That near the valence-band top, and at so high a charge, (+2/0) may not lie in the gap at all, given the error of the correction for the cell's size.", "The remaining notes are on the crystal's structure and ground state.", "Without spin–orbit coupling, a narrow gap in r²SCAN of a compound of Sb, Te, Hg or Tl can be too wide as well as too narrow."], "on_the_method": {"known_error": "This sort of defect wasn't checked systematically, but donors' levels deeper than 0.1 eV were 0.4 eV from measured ones on average, and anion vacancies' 0.2 eV."}}, "run_times": {"this_property": ["Our DFT code, r²SCAN DFPT permittivity and Born charges with their ground state (8 atoms, 200 k-points, further k-points of its own for the field's response): 29 s on 16 vCPUs (AMD EPYC).", "Our DFT code, RPA@r²SCAN dielectric matrix at one q-point with its ground state (8 atoms, 4 k-points, 803 empty bands, 150 eV screening cutoff): 15 s on 16 vCPUs (AMD EPYC).", "Our DFT code, DD-RSH-CAM single point (8 atoms, 75 k-points): 52 s on 16 vCPUs (AMD EPYC).", "Our DFT code, HSE06 single point (8 atoms, 75 k-points): 32 s on 16 vCPUs (AMD EPYC).", "Our DFT code, r²SCAN single point with band energies (8 atoms, 5×5×5 k-mesh, bands at 4 k-points): 8 s on 4 vCPUs (AMD EPYC).", "Our DFT code, r²SCAN DFPT Γ-point phonons, permittivity and Born charges with their ground state (8 atoms, 200 k-points, further k-points of its own for the field's response): 52 s on 16 vCPUs (AMD EPYC).", "pydefect, finite-size charge corrections, 14 runs: 2 to 3 s each on 4 vCPUs (AMD EPYC), summing to 36 s.", "Its runs, timed or not, include those on the perfect crystal, and the semilocal search for the defect's structures."]}}